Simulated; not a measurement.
{"formula": "PtHg2", "space_group": "P4/mmm", "property": "relaxed structure and ground state", "method": {"name": "MS2", "program": "VASP 6.6.1", "in_general": "The crystal is relaxed with density functional theory in VASP, a plane-wave PAW code, using MS2, a meta-GGA functional, with spin. DFT starts from a learned potential's guess (PET-MAD or PET-OMat) where that lies near the starting structure, and from the starting structure too where the guess goes far. A few collinear magnetic orders are tried wherever a moment survives, and the relaxation keeps the starting symmetry unless such an order lowers it. All this is at 0 K, for perfectly ordered crystals, without zero-point energy, spin–orbit coupling, a Hubbard U or long-range dispersion forces. VASP gives the energies, forces and stresses, and our own optimiser moves the atoms and the cell, with the stress corrected for the finite cutoff. In our tests, runs on one structure settled in states up to 0.17 eV per atom apart, and volumes were up to 8% too small."}, "structure": {"cell": {"a": 4.716, "c": 2.922}, "sites": [["Pt", "1a", 0, 0, 0], ["Hg", "2e", 0, 0.5, 0.5]], "relaxed_in": "MS2", "starting_structure": "a measured one from the Crystallography Open Database", "before_relaxation": {"space_group": "P4/mmm", "cell": {"a": 4.687, "c": 2.913}, "sites": [["Pt", "1a", 0, 0, 0], ["Hg", "2e", 0, 0.5, 0.5]]}}, "values": {"volume_Å3_per_atom": 21.66, "density_g_per_cm3": 15.24, "formation_energy_eV_per_atom": -0.119, "band_gap_eV": 0.0, "magnetic_order": "none"}, "measured": ["Measured at an unlisted temperature: a = 4.687 Å and c = 2.913 Å (Monatshefte für Chemie 84, 211, 1953; COD 1523216). The relaxed volume is 1.6% larger."], "notes_on_the_results": {"notes": ["Relaxed PtHg₂: space group P4/mmm, 3 atoms in the primitive cell, 21.66 Å³ per atom, 15.24 g/cm³", "Neighbours: Pt has 8 Hg at 2.77 Å and 2 Pt at 2.92 Å. Hg has 4 Pt at 2.77 Å and 6 Hg (2 at 2.92 and 4 at 3.33 Å).", "Formation energy: −0.119 eV per atom, from fcc Pt (space group Fm-3m) and solid Hg (space group R-3m).", "Magnetism: no moments. No lower state came from starting with parallel spins.", "Band gap (MS2): none, so it is a metal. The density of states at the Fermi level, averaged over about 0.1 eV, is 0.30 per eV per atom."]}, "run_times": {"this_calculation": ["VASP, MS2 single point, 3 runs (3 atoms, light settings): from 30 s (350 k-points) to 84 s (350 k-points, spin-polarised) on 4 vCPUs (AMD EPYC), summing to 2.5 min.", "The learned potential PET-OMat, finite-difference Hessian to precondition DFT's relaxation, 2 runs (3 atoms): 7 to 10 s each on 4 vCPUs.", "VASP, MS2 relaxation (3 atoms, 300 k-points, 3 steps): 90 s on 4 vCPUs (AMD EPYC).", "VASP, MS2 relaxation (3 atoms, 1,664 k-points, 3 steps): 2.5 min on 16 vCPUs (AMD EPYC).", "VASP, MS2 single point with band energies (3 atoms, 648 k-points, bands at 165 k-points): 98 s on 4 vCPUs (Intel Xeon).", "Together these used 64 vCPU-minutes."]}}